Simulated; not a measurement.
{"formula": "Sr3CdPdO6", "space_group": "R-3c", "property": "spin–orbit splittings at the band edges", "method": {"name": "r²SCAN with spin–orbit coupling", "program": "dft", "known_error": "In our tests on 11 semiconductors with no atom heavier than tellurium, r²SCAN's split-off energies were typically 5% under the measured ones (in Carrier and Wei, arXiv:cond-mat/0403409), while its gaps are usually too narrow, and its spin splittings have had only one test against measurement (Sakano et al., arXiv:1205.3005)."}, "notes": ["The bands, and so the gap, were made self-consistent with spin–orbit coupling, with no atom moved.", "The crystal has an inversion, which with time reversal keeps every level twofold, so no band's spins are split.", "Coordinates of k are in the reciprocal axes of the conventional cell.", "The remaining notes are on the crystal's structure and ground state.", "The gap of an oxide of Zn, Cd, In or tetravalent Sn in r²SCAN is often half the real one."], "values": {"r²SCAN_gap_without_the_coupling_eV": 2.22, "r²SCAN_gap_with_the_coupling_eV": 2.22, "valence_top_at": "zone-boundary point k = (0.5, 0.5, 0)", "conduction_bottom_at": "Γ", "valence_spin_splitting_meV": 0, "valence_spin_splitting_coefficient_α_eV_Å": 0, "conduction_spin_splitting_meV": 0, "conduction_spin_splitting_coefficient_α_eV_Å": 0}, "structure": {"cell": {"a": 9.637, "c": 11.576}, "sites": [["Sr", "18e", 0.3649, 0, 0.25], ["Cd", "6a", 0, 0, 0.25], ["Pd", "6b", 0, 0, 0], ["O", "36f", 0.0227, 0.1788, 0.395]], "relaxed_in": "r²SCAN", "starting_structure": "a guess, made by putting other elements into another crystal's structure, and relaxing or resizing it with learned potentials"}, "ground_state": {"method": "r²SCAN", "program": "dft", "energy_above_hull_meV_per_atom": 0, "magnetic_order": "none"}, "notes_on_the_results": {"notes": ["Without the coupling, neither edge is a threefold level that lies clear of the other bands, so no split-off energy is given."]}, "run_times": {"this_property": ["r²SCAN+SOC single point with band energies (22 atoms, 32 k-points, with a search for the band edges over many further k-points): 22 s on 16 vCPUs (Intel Xeon)."]}}